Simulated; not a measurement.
{"formula": "ScHfCoSi2", "space_group": "C2/m", "property": "magnetic moments under pressure", "method": {"name": "r²SCAN, from cells of slightly less and more volume with the shape and atoms relaxed, at 0 K", "program": "dft", "known_error": "In our tests of r²SCAN on three strongly magnetic metals, the net moment's fall with pressure was within 12% of the measured one in two of them, but three times too small in YFe₂, and in 29 crystals whose d ln m/d ln V was 1 or more, another meta-GGA found no magnetic order in half, and typically differed by a factor of two in the rest."}, "notes": ["The values leave out spin–orbit coupling.", "The remaining notes are on the crystal's structure and ground state.", "r²SCAN puts the magnetic metals Cr, Fe and Co too low in energy beside many of their compounds, so one that has been made can seem unstable, most of all where that element is among its competing phases.", "r²SCAN can give a metal moments that are too large, or that the real one lacks, and can choose the wrong order."], "caution": "The crystal's structure or ground state is in some doubt; see the notes after the results.", "structure": {"cell": {"a": 9.734, "b": 3.902, "c": 9.353, "beta": 118.64}, "sites": [["Sc", "4i", 0.0022, 0, 0.1739], ["Hf", "4i", 0.1852, 0, 0.5993], ["Co", "4i", 0.2757, 0, 0.1285], ["Si", "4i", 0.3533, 0, 0.9304], ["Si", "4i", 0.4869, 0, 0.6246]], "relaxed_in": "r²SCAN", "starting_structure": "a guess, made by putting other elements into a known structure and scaling its cell"}, "values": {"log_moment_slope_with_log_volume": 4.12, "hydrostatic_bulk_modulus_GPa": 147}, "ground_state": {"method": "r²SCAN", "program": "dft", "energy_above_hull_meV_per_atom": 3, "magnetic_order": "ferromagnetic", "kind_of_order_is_decided_in_this_method": false}, "notes_on_the_results": {"notes": ["With 2% less and more volume (steps of 0.02 in ln V), and the shape and atoms relaxed, in the same magnetic order, the pressure changes by +3.07 and −2.82 GPa, which is a bulk modulus of 147 GPa. Each 1% of volume changes a by 0.31%, b by 0.35% and c by 0.36%, and the angles too.", "The integral of the spin density's size, which is 0.18 μB per atom, changes by −8.36% when squeezed and by +8.14% when stretched, so d ln m/d ln V is 4.12. The net moment changes by −0.041 and +0.041 μB per formula unit.", "The remaining notes are on the crystal's structure and ground state.", "The magnetic order is undecided, since the lowest states are too close to rank with confidence."]}, "run_times": {"this_property": ["r²SCAN relaxation in a fixed cell, 7 runs (10 atoms, 540 k-points, spin-polarised): from 31 s (3 steps) to 70 s (2 steps) on 16 vCPUs, summing to 6.0 min."]}}